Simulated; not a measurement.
{"formula": "MgPoO3", "space_group": "Pnma", "property": "refractive index and optical absorption", "method": {"name": "r²SCAN with spin–orbit coupling, by independent particles, with the shift that would give HSE06's gap without the coupling, and without excitons, local fields or phonons", "program": "dft", "known_error": "In our tests it missed 15 measured gaps of compounds of Tl, Pb or Bi by 0.4 eV on average, mostly too low, and eight refractive indices were 4% too high."}, "notes": ["Each transition is smeared by 0.1 eV, which limits how well an onset is placed.", "The remaining notes are on the crystal's structure and ground state.", "Rough estimates, from structures that learned potentials relaxed, put some other structures of this formula higher, and DFT didn't calculate them.", "Nearly all the compounds of Po from which the hull is built are copies of like elements' compounds, so a missing competing phase is likelier than usual.", "Without spin–orbit coupling, the gap in r²SCAN of a compound of Pb, Bi or Po can be far wider than the real one, as it is in PbTe and Bi₂Te₃.", "With spin–orbit coupling a gap in r²SCAN is usually too narrow, so it needn't be nearer the real one than the gap without."], "values": {"refractive_index_at_long_wavelengths": 2.34, "electronic_permittivity": 5.49, "refractive_index_at_589_nm": 2.46, "refractive_index_at_589_nm_by_polarisation": {"along a": 2.37, "along b": 2.51, "along c": 2.48}, "birefringence_at_long_wavelengths": 0.116, "birefringence_at_589_nm": 0.138, "abbe_number": 15, "onset_of_direct_absorption_at_1_per_μm_eV": 3.68, "onset_above_band_gap_eV": 0.08, "onset_of_direct_absorption_at_10_per_μm_eV": 3.79, "direct_absorption_at_589_nm_per_μm": 0, "efficiency_of_an_ideal_solar_cell_0.5_μm_thick_by_direct_absorption_percent": 0.6}, "structure": {"cell": {"a": 5.894, "b": 7.645, "c": 5.352}, "sites": [["Mg", "4a", 0, 0, 0], ["Po", "4c", 0.0426, 0.25, 0.4895], ["O", "4c", 0.4508, 0.25, 0.6402], ["O", "8d", 0.1792, 0.5605, 0.662]], "relaxed_in": "r²SCAN", "starting_structure": "a guess, made by putting other elements into another crystal's structure, with its cell estimated from like compounds, by learned potentials and a fit to DFT's volumes"}, "ground_state": {"method": "r²SCAN", "program": "dft", "energy_above_hull_meV_per_atom": 0, "magnetic_order": "none"}, "notes_on_the_results": {"notes": ["Every transition is moved up by 0.66 eV, which without the coupling would make the least direct gap 4.29 eV, as in HSE06. The coupling narrows r²SCAN's least direct gap by 0.61 eV, to 3.02 eV, which the shift makes 3.68 eV. It narrows r²SCAN's band gap by 0.62 eV, and the same change turns the 4.22 eV in HSE06 into 3.60 eV.", "All polarisations reach 1 per μm together, at 3.68 eV.", "Up to 11 eV, the mean ε₂, smoothed by 0.1 eV, has peaks of 7.1 at 5.1 eV and 6.6 at 7.0 eV.", "Without the coupling, by the same functional and shift, absorption would reach 1 per μm at 4.29 eV, which is 0.07 eV above its band gap of 4.22 eV; the spread between polarisations would be 0.13 eV; the index at 589 nm would be 2.37; the Abbe number would be 21.3; a film's efficiency would be 0.0%."]}, "run_times": {"this_property": ["r²SCAN single point (20 atoms, 36 k-points): 12 s on 4 vCPUs (Intel Xeon).", "HSE06 single point with band energies (20 atoms, 24 k-points, bands at 7 k-points): 34 s on 16 vCPUs (Intel Xeon).", "r²SCAN+SOC single point with band energies (20 atoms, 36 k-points, with a search for the band edges over many further k-points): 8.3 min on 16 vCPUs (Intel Xeon).", "r²SCAN+SOC single point with independent-particle optics (20 atoms, 72 k-points, 1,944-point k-mesh for the optics, 110 empty bands): 48 min on 32 vCPUs (Intel Xeon).", "r²SCAN single point with independent-particle optics (20 atoms, 72 k-points, 1,944-point k-mesh for the optics, 55 empty bands): 5.9 min on 16 vCPUs (Intel Xeon).", "r²SCAN single point with independent-particle optics (20 atoms, 72 k-points, 55 empty bands, k·p interpolation between the k-points): 11 min on 4 vCPUs (Intel Xeon).", "Together these used 30 vCPU-hours."]}}